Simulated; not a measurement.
{"formula": "TeSe3O", "space_group": "P1", "property": "relaxed structure and formation energy", "method": {"name": "r²SCAN+rVV10", "program": "dft", "known_error": "On layered crystals in our tests, it missed measured formation enthalpies by 0.08 eV per atom and volumes by 1.9% on average. Its competing phases and elements may have used any of our builds. Put on one zero, their energies agreed within 0.13 meV per atom in nine of ten, but about one magnetic run in fifty ended in another state."}, "notes": ["The values with spin–orbit coupling rest on a further run, with no atom moved. All the others leave it out.", "The hull is built from a list of measured and predicted phases of these elements, in the same method. Most of those were relaxed by a learned potential and then loosely by DFT, which in a few left the potential's cell as it was.", "A label such as Te1 counts that element's sites, in the structure's order.", "Our list of phases has no other structure of this formula, so none was compared.", "The gap in r²SCAN+rVV10 is typically 20 to 30% too narrow, by our tests."], "caution": "Some of these results are doubtful; see the notes after them.", "structure": {"cell": {"a": 4.244, "b": 8.382, "c": 8.021, "alpha": 80.02, "beta": 84.12, "gamma": 76.17}, "sites": [["Te", "1a", 0, 0, 0], ["Te", "1a", 0.4194, 0.1276, 0.6129], ["Se", "1a", 0.1905, 0.6781, 0.0562], ["Se", "1a", 0.1379, 0.7744, 0.5102], ["Se", "1a", 0.2838, 0.3642, 0.8166], ["Se", "1a", 0.4877, 0.6732, 0.2886], ["Se", "1a", 0.8934, 0.5628, 0.6702], ["Se", "1a", 1.0449, 0.2538, 0.3942], ["O", "1a", 0.0837, 1.0224, 0.7573], ["O", "1a", 0.5671, 0.0151, 0.9612]], "relaxed_in": "r²SCAN+rVV10", "before_relaxation": {"source": "a calculated one from the Alexandria database", "space_group": "P1", "cell": {"a": 4.445, "b": 8.62, "c": 8.817, "alpha": 77.89, "beta": 88.68, "gamma": 81.06}, "sites": [["Te", "1a", 0, 0, 0], ["Te", "1a", 0.3612, 0.1191, 0.6443], ["Se", "1a", 0.0802, 0.6848, 0.102], ["Se", "1a", 0.1041, 0.7545, 0.5237], ["Se", "1a", 0.2507, 0.3516, 0.8192], ["Se", "1a", 0.3966, 0.6837, 0.3138], ["Se", "1a", 0.8781, 0.5322, 0.6669], ["Se", "1a", 0.9853, 0.234, 0.4413], ["O", "1a", 0.0845, 0.9827, 0.7845], ["O", "1a", 0.5792, 0.042, 0.9661]]}}, "values": {"formation_energy_eV_per_atom": -0.206, "energy_above_hull_meV_per_atom": 134, "cohesive_energy_eV_per_atom": 2.9, "band_gap_eV": 1.49, "gap_is_direct": false, "least_direct_gap_eV": 1.54, "density_g_per_cm3": 4.64, "volume_Å3_per_atom": 27.23, "magnetic_order": "none", "formation_energy_with_spin_orbit_eV_per_atom": -0.2, "band_gap_with_spin_orbit_eV": 1.45, "least_direct_gap_with_spin_orbit_eV": 1.52, "dimensions_of_bonding": 2, "is_polar": true, "nearest_neighbours_Å": {"Te–O": 1.87, "Se–Se": 2.3, "Te–Se": 2.42}, "neighbours": {"Te1": "3 O (1 at 1.87, 1 at 1.93 and 1 at 2.43 Å, the nearest two 87° apart) and 1 Se at 2.60 Å", "Te2": "1 O at 2.01 Å and 2 Se at 2.42 and 2.71 Å [TeOSe₂ trigonal pyramid]", "Se1 and Se3": "1 Se at 2.30 to 2.34 Å and 1 Te at 2.60 to 2.71 Å (Se–Se–Te 95 to 101°)", "Se2, Se4 and Se5": "2 Se at 2.30 to 2.38 Å (109 to 111° apart)", "Se6": "1 Te at 2.42 Å", "O1": "2 Te at 1.93 and 2.01 Å (128° apart)", "O2": "2 Te at 1.87 and 2.43 Å (163° apart)"}, "lowest_mixture_of_other_formulas": [{"formula": "Se", "share_of_atoms": 0.4}, {"formula": "TeO2", "space_group": "P4_32_12", "share_of_atoms": 0.3, "formation_energy_eV_per_atom": -1.121, "structure_is_from": "the Materials Project"}, {"formula": "TeSe2", "space_group": "C2", "share_of_atoms": 0.3, "formation_energy_eV_per_atom": -0.014, "structure_is_from": "the Materials Project"}], "energy_above_that_mixture_meV_per_atom": 134}, "notes_on_the_results": {"notes": ["DFT reaches this structure both by itself and after a learned potential has taken the relaxation's first steps. No distortion of lower symmetry was looked for, except any that an order of spins or orbitals brings, so the crystal may be unstable against one.", "The crystal's relaxation moved far from the starting structure.", "Through its 1 Se and 3 O, Te1 shares corners with 3 Te (Te–O–Te 128 to 163°). Through its 2 Se and 1 O, Te2 shares a corner with 1 Te (Te–O–Te 128°).", "The strongest bonds, judged by their lengths, form layers, and the shortest contact between those is Se–O at 3.07 Å.", "The formation energy is relative to trigonal Te, trigonal Se and O₂ molecules.", "No moments survive from a start with parallel spins.", "The band gap is indirect, from the zone-boundary point k = (0, 0, 0.5) to a point near k = (0.04, 0.08, 0.19). At their nearest, the two edges' k-points lie 0.27 Å⁻¹ apart. The least direct gap lies at the zone-boundary point k = (0, 0, 0.5). Here k is in the reciprocal axes of the conventional cell."]}, "run_times": {"relaxation_and_ground_state": ["The learned potential PET-MAD, first guess at the structure, which DFT may not use (10 atoms): 14 s on 4 vCPUs (AMD EPYC).", "r²SCAN+rVV10 single point, 2 runs (10 atoms, 36 k-points, spin-polarised): 8 to 11 s each on 16 vCPUs (AMD EPYC).", "r²SCAN+rVV10 single point (10 atoms, 24 k-points): 11 s on 4 vCPUs (AMD EPYC).", "r²SCAN+rVV10 relaxation, 5 runs (10 atoms): from 11 s (20 k-points, 7 steps) to 32 s (36 k-points, 16 steps) on 16 vCPUs (AMD EPYC), summing to 1.9 min.", "r²SCAN+rVV10 single point with band energies, 2 runs (10 atoms, 48 k-points): 10 s (bands at 23 k-points) and 24 s (bands at 154 k-points) on 16 vCPUs (AMD EPYC).", "r²SCAN+rVV10 single point with band energies, 2 runs (10 atoms, 48 k-points, bands at 15 k-points): 19 to 21 s each on 4 vCPUs (AMD EPYC).", "r²SCAN+rVV10+SOC single point with band energies (10 atoms, 24 k-points, bands at 14 k-points): 19 s on 16 vCPUs (AMD EPYC).", "Together these used 53 vCPU-minutes."]}}